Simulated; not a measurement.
{"formula": "B3N3H6Cl6", "space_group": "Pnma", "property": "Bader charges", "method": {"name": "r²SCAN+rVV10, with Bader's analysis of the density", "program": "our DFT code", "known_error": "In our tests on over 100 crystals, our DFT code's and VASP's mean charges of an element differed by 0.01 e in the median, and by about 0.3 e at most, in perchlorates, where our DFT code's match a calculation with all the electrons."}, "notes": ["A Bader charge is not an oxidation state: in a salt it's usually smaller, and in an alloy it also counts how the atoms share the space.", "Our own script averages the atoms' charges, and gives any maximum of the density on a bond between two like atoms of a non-metal or metalloid to those atoms.", "The remaining notes are on the crystal's structure and ground state.", "In a crystal of molecules, the gap in r²SCAN+rVV10 was typically 35 to 45% narrower than by G₀W₀ in our tests."], "structure": {"cell": {"a": 10.264, "b": 11.943, "c": 8.104}, "sites": [["B", "4c", 0.0394, 0.25, 0.2099], ["B", "8d", 0.1675, 0.1358, 0.9682], ["N", "4c", 0.2355, 0.25, 0.9234], ["N", "8d", 0.1136, 0.1434, 0.149], ["H", "4c", 0.2548, 0.25, 0.7996], ["H", "4c", 0.3266, 0.25, 0.9773], ["H", "8d", 0.055, 0.0747, 0.1671], ["H", "8d", 0.1907, 0.1302, 0.2274], ["Cl", "4c", 0.042, 0.25, 0.439], ["Cl", "4c", 0.3703, 0.25, 0.3665], ["Cl", "8d", 0.0354, 0.1059, 0.8212], ["Cl", "8d", 0.2077, 0.5239, 0.4669]], "relaxed_in": "r²SCAN+rVV10", "starting_structure": "a measured one from the Crystallography Open Database"}, "values": {"mean_charges_e": {"B": 2.18, "N": -1.65, "H": 0.46, "Cl": -0.72}, "mean_basin_volumes_Å3": {"B": 1.9, "N": 12.2, "H": 3.3, "Cl": 30.6}}, "ground_state": {"method": "r²SCAN+rVV10", "program": "our DFT code", "energy_above_hull_meV_per_atom": 16, "magnetic_order": "none"}, "run_times": {"this_property": ["Our DFT code, r²SCAN+rVV10 single point with Bader charges (72 atoms, 54 k-points): 34 s on 16 vCPUs (AMD EPYC)."]}}